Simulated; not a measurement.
{"formula": "ScTaO4", "space_group": "Pnc2", "property": "electric field gradients and quadrupole couplings", "method": {"name": "r²SCAN", "program": "dft", "known_error": "In our tests on 74 crystals, 83 quadrupole couplings of various elements lay typically 10% from the measured ones, and within 25% four times in five, though small ones can be far off."}, "notes": ["The gradients are for atoms at rest. Vzz is the tensor's principal value of largest size. A coupling is the size of eQVzz/h, for the isotope's tabulated quadrupole moment Q (Stone, IAEA, INDC(NDS)-0833, 2021). A site's number counts its element's sites in the structure's order.", "Spin–orbit coupling is left out, which can move the gradients at and beside Ta. In our tests it moved some heavy elements' by next to nothing, and Bi's in Bi₂Se₃ by over half.", "The remaining notes are on the crystal's structure and ground state.", "In a wide-gap oxide of Ti, V, Nb, Ta, Mo or W, the gap in r²SCAN is typically 0 to 15% below the measured edge of absorption, by our tests."], "structure": {"cell": {"a": 5.141, "b": 4.781, "c": 5.686}, "sites": [["Sc", "2a", 0, 0, 0], ["Ta", "2b", 0.5, 0, 0.354], ["O", "4c", 0.1862, 0.212, 0.2857], ["O", "4c", 0.342, 0.738, 0.5638]], "relaxed_in": "r²SCAN", "starting_structure": "a calculated one from the Alexandria database"}, "values": {"sites": {"Sc": {"Vzz_1e21_V_per_m2": -2.78, "asymmetry": 0.25, "Vzz_axis": "at 37° to its shortest bond (to O)", "isotope": "45Sc", "quadrupole_coupling_size_MHz": 14.8, "highest_NQR_line_MHz": 3.14}, "Ta": {"Vzz_1e21_V_per_m2": -25.6, "asymmetry": 0.73, "isotope": "181Ta", "quadrupole_coupling_size_MHz": 1962, "highest_NQR_line_MHz": 396}, "O1": {"Vzz_1e21_V_per_m2": -2.33, "asymmetry": 0.77, "isotope": "17O", "quadrupole_coupling_size_MHz": 1.44, "highest_NQR_line_MHz": 0.396}, "O2": {"Vzz_1e21_V_per_m2": 2.51, "asymmetry": 0.52, "isotope": "17O", "quadrupole_coupling_size_MHz": 1.55, "highest_NQR_line_MHz": 0.445}}}, "ground_state": {"method": "r²SCAN", "program": "dft", "energy_above_hull_meV_per_atom": 17, "magnetic_order": "none"}, "notes_on_the_results": {"notes": ["The remaining notes are on the crystal's structure and ground state.", "The crystal lies 17 meV per atom above another structure of this formula, one from the Materials Project in space group P2/c."]}, "run_times": {"this_property": ["r²SCAN single point with electric field gradients (12 atoms, 256 k-points): 39 s on 4 vCPUs (Intel Xeon)."]}}